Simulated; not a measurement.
{"formula": "C7H8O2", "space_group": "P2_1/c", "property": "band gap", "method": {"name": "HSE06, without phonons or spin–orbit coupling, but for the values that name the coupling", "program": "dft", "known_error": "In our tests on crystals of molecules or rare-gas atoms, HSE06's gap was 2 to 4.6 eV narrower than our G₀W₀'s and 3.8 narrower than one measured band gap, though 0.3 above one edge of absorption."}, "notes": ["Coordinates of k are in the reciprocal axes of the conventional cell."], "values": {"band_gap_eV": 6.18, "gap_type": "direct", "valence_top_at": "zone-boundary point k = (0.5, 0, 0)", "conduction_bottom_at": "zone-boundary point k = (0.5, 0, 0)", "least_direct_gap_eV": 6.18, "band_gap_with_spin_orbit_eV": 6.18}, "structure": {"cell": {"a": 9.802, "b": 8.08, "c": 7.479, "beta": 108.11}, "sites": [["C", "4e", 0.0655, 0.0359, 0.2642], ["C", "4e", 0.1591, 0.5976, 0.7281], ["C", "4e", 0.2323, 0.2513, 0.2397], ["C", "4e", 0.2722, 0.6812, 0.892], ["C", "4e", 0.3111, 0.5451, 0.7871], ["C", "4e", 0.3494, 0.1308, 0.3221], ["C", "4e", 0.4062, 0.0245, 0.1885], ["H", "4e", 0.0483, 0.5171, 0.3067], ["H", "4e", 0.083, 0.0539, 0.4142], ["H", "4e", 0.1168, 0.6702, 0.6009], ["H", "4e", 0.2701, 0.6552, 0.0332], ["H", "4e", 0.3008, 0.6935, 0.3658], ["H", "4e", 0.3626, 0.0462, 0.0384], ["H", "4e", 0.4299, 0.1726, 0.4496], ["H", "4e", 0.5201, -0.0033, 0.2401], ["O", "4e", 0.0966, 0.1965, 0.1895], ["O", "4e", 0.253, 0.103, 0.7138]], "relaxed_in": "r²SCAN+rVV10", "starting_structure": "a measured one from the Crystallography Open Database"}, "ground_state": {"method": "r²SCAN+rVV10", "program": "dft", "energy_above_hull_meV_per_atom": 294, "band_gap_eV": 4.89, "magnetic_order": "none"}, "notes_on_the_results": {"notes": ["Spin–orbit coupling doesn't change the gap in r²SCAN on this structure, and so is taken not to change HSE06's.", "The remaining notes are on the crystal's structure and ground state.", "Its volume ends 7% smaller than in the measured structure from which it began. The calculation leaves out thermal and zero-point expansion."]}, "run_times": {"this_property": ["HSE06 single point with band energies (68 atoms, 12 k-points, bands at 6 k-points): 69 s on 16 vCPUs (Intel Xeon).", "r²SCAN single point, 2 runs (68 atoms): 10 s (3×3×3 k-mesh) and 20 s (72 k-points) on 16 vCPUs (Intel Xeon).", "r²SCAN single point with band energies, 3 runs (68 atoms, 3×3×3 k-mesh): from 10 s (bands at 25 k-points) to 39 s (bands at 56 k-points) on 16 vCPUs (Intel Xeon), summing to 62 s.", "r²SCAN+SOC single point with band energies (68 atoms, 3×3×3 k-mesh, with a search for the band edges over many further k-points): 25 s on 16 vCPUs (Intel Xeon).", "Together these used 50 vCPU-minutes.", "Of these, the runs added for a study of the band edges with spin–orbit coupling (methods run: r²SCAN, r²SCAN+SOC) used 31 vCPU-minutes.", "A calculation may also rest on runs that weren't added for it."]}}